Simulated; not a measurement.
{"formula": "CsKMoSe4", "space_group": "P2_1/m", "property": "Bader charges", "method": {"name": "r²SCAN+rVV10, with Bader's analysis of the density", "program": "our DFT code", "known_error": "In our tests on over 100 crystals, our DFT code's and VASP's mean charges of an element differed by 0.01 e in the median, and by about 0.3 e at most, in perchlorates, where our DFT code's match a calculation with all the electrons."}, "notes": ["Sites are numbered by element in the order of the structure's list, and are given only where an element's atoms differ by 0.05 e or more.", "A Bader charge is not an oxidation state: in a salt it's usually smaller, and in an alloy it also counts how the atoms share the space.", "Our own script averages the atoms' charges, and gives any maximum of the density on a bond between two like atoms of a non-metal or metalloid to those atoms.", "The remaining notes are on the crystal's structure and ground state.", "The gap in r²SCAN+rVV10 is typically 20 to 30% too narrow, by our tests."], "values": {"mean_charges_e": {"Cs": 0.81, "K": 0.83, "Mo": 1.31, "Se": -0.74}, "charges_of_unlike_sites_e": {"Se1": -0.81, "Se2": -0.73, "Se3": -0.7}, "mean_basin_volumes_Å3": {"Cs": 37.5, "K": 21.6, "Mo": 16.3, "Se": 39.2}}, "structure": {"cell": {"a": 6.678, "b": 7.214, "c": 10.099, "beta": 107.34}, "sites": [["Cs", "2e", 0.2542, 0.25, 0.392], ["K", "2e", 0.6903, 0.25, 0.9859], ["Mo", "2e", 0.1221, 0.25, 0.7828], ["Se", "2e", 0.1978, 0.25, 0.0234], ["Se", "2e", 0.7643, 0.25, 0.675], ["Se", "4f", 0.271, 0.5078, 0.7147]], "relaxed_in": "r²SCAN+rVV10", "starting_structure": "a calculated one from the Alexandria database"}, "ground_state": {"method": "r²SCAN+rVV10", "program": "our DFT code", "energy_above_hull_meV_per_atom": 2, "magnetic_order": "none"}, "run_times": {"this_property": ["Our DFT code, r²SCAN+rVV10 single point with Bader charges (14 atoms, 90 k-points): 23 s on 16 vCPUs (Intel Xeon)."]}}